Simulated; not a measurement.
{"formula": "Sc6Al2O", "space_group": "Fm-3m", "property": "surface energy and work function", "of": {"face": "(1 1 0)", "termination": "half a plane of Sc, with Sc2Al2O at 1.55 Å beneath it as cut"}, "method": {"name": "r²SCAN on a slab", "program": "dft", "known_error": "In our r²SCAN tests on four faces of Fe and Ni, work functions were 0.25 to 1.0 eV too low, and Fe's mean surface energy matched measurement; other magnets' are untested."}, "notes": ["The slab was started in the crystal's magnetic order, and no other was tried at the face.", "The surface stress is rough: in our test on one face of a metal, it went from 0.8 to 1.9 N/m with the mesh and the thickness.", "The cut leaves half of one plane on each side, and a face that ends in a whole plane can have very different values.", "The cut breaks 21.7 Sc–Al (3.12 to 3.13 Å) and 21.7 Sc–Sc (3.13 to 3.14 Å) bonds per nm², for the two new faces together.", "The slab is bare and stoichiometric. A learned potential (PET-OMat) chose its cut and starting positions, from which r²SCAN relaxed it. A reconstruction may have been missed, and no other thickness was tried."], "caution": "The crystal's structure or ground state is in some doubt; see the notes after the results.", "values": {"surface_energy_J_per_m2": 1.61, "work_function_eV": 3.33, "tensile_surface_stress_averaged_over_directions_N_per_m": 1.0, "outer_atoms_move_out_from_slab_middle_A": {"Sc": -0.1}}, "structure": {"cell": {"a": 8.831}, "sites": [["Sc", "24e", 0.2489, 0, 0], ["Al", "8c", 0.25, 0.25, 0.25], ["O", "4a", 0, 0, 0]], "relaxed_in": "r²SCAN", "starting_structure": "a calculated one from the Alexandria database", "slab": {"atoms": 72, "thickness_A": 12.5, "surface_cell": {"a": 10.8, "b": 10.85, "gamma": 70.6}}}, "ground_state": {"method": "r²SCAN", "program": "dft", "energy_above_hull_meV_per_atom": 40, "magnetic_order": "antiferromagnetic", "kind_of_order_is_decided_in_this_method": false}, "notes_on_the_results": {"notes": ["Another cut of this face gives 1.54 J/m², as the mean of its two sides.", "Another cut of this face gives 1.59 J/m², as the mean of its two sides.", "The remaining notes are on the crystal's structure and ground state.", "The magnetic order is undecided, since the lowest states are too close to rank with confidence. DFT often gives a metal weak moments that the real one lacks, so this one's may not be real.", "In its magnetic order, a distortion strains the crystal by up to 0.4%, which is averaged out in the structure that is given."]}, "run_times": {"this_property": ["The learned potential PET-OMat, first guess at the structure, which DFT may not use (18 atoms): 10 s on 4 vCPUs (AMD EPYC).", "The learned potential PET-OMat, screening and relaxations of candidate slabs, 4 runs: from 21 s (at most 96 atoms, 1 face) to 66 s (at most 96 atoms, 5 faces) on 16 vCPUs (AMD EPYC), summing to 3.0 min.", "r²SCAN relaxation in a fixed cell, 6 runs (spin-polarised, cell with vacuum): from 31 s (18 atoms, 36 k-points, 4 steps) to 9.5 min (72 atoms, 16 k-points, 6 steps) on 16 vCPUs, summing to 25 min.", "r²SCAN single point, 10 runs (spin-polarised): from 39 s (18 atoms, 81 k-points, cell with vacuum) to 13 min (72 atoms, 30 k-points, cell with vacuum) on 16 vCPUs (AMD EPYC), summing to 38 min.", "Together these used 18 vCPU-hours.", "These runs were for 6 cuts of its faces together."]}}